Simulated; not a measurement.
{"material": "amorphous SiO₂/largely crystalline HfO₂ with an oxide layer of 50% Ga and 50% Tc", "family": "dipole layers between amorphous silica and largely crystalline hafnia", "design": {"dopant": "Ga", "codopant": "Tc", "share": 50}, "added_cations_1e14_per_cm2": {"Ga": 3.63, "Tc": 3.63}, "method": "Learned potentials made this structure. NEP89 quenched the two films, and PET-MAD relaxed them, and then, with every mass set to 25 u, melted the middle of the stack at 5000 K, held it at 3200 K for 4.5 ps, cooled it to 1400 K in 9 ps and then to 100 K, and relaxed it. r²SCAN at 500 eV (PAW, Γ point, dipole correction) then relaxed it for up to 12 steps, towards 0.12 eV/Å. Atoms tagged 0 stayed where the potentials put them, and those tagged 2 moved as one body. The undoped stacks' and crystalline oxides' values were calculated beforehand in the DFT code, with the same PAW files. A threshold shift is the vacuum step of a blank, which is the same stack with a layer of HfO₂, less this stack's. In trials with Tc alone, no chain of bonds joined the silica to the hafnia in 8 of 11 cells. The shift of such a cell is that of two separate faces with the oxide between them, and not of a bonded gate stack.", "check_against_measurements": "This method missed its check: for six elements, differences between mean shifts were 0.32 V off, where 0.25 was allowed and predicting no change gives 0.44. That supports a large change's direction, and not its size. The other quantities are unchecked. No measured shift was compared for Ga. No measured shift was compared for Tc.", "limits": "There is no silicon channel, gate metal or fixed charge, and the layer was put at the interface by hand. The potentials have no explicit long-range electrostatics. PET-MAD's energies favour large dipoles more than r²SCAN's do, so it probably exaggerates differences between layers. The slab's free faces can set its gap. The melt's height is fixed by an assumed volume for each oxide, which the added thickness mostly repeats.", "note": "This is one small glass. Its step scatters from glass to glass by 0.6 to 1.2 V, depending on the layer, so only the mean of many is a prediction. A state's shares are as the DFT code divides it among the atoms, and another division would give other shares.", "zero_of_the_shifts": "The blank only adds HfO₂ to HfO₂, which should shift nothing, yet its vacuum step lies 0.26 ± 0.05 V from that of the stack with no layer, for an unknown cause. So the zero of these shifts is unsure by about that much, and those from the blank were mostly more negative than the measured ones. This layer's mean shift is negative from the blank and positive from the stack with no layer, so the calculation doesn't show which way it moves a threshold.", "threshold_shift_of_all_cells_V": {"mean": -0.066, "standard_error": 0.079, "cells": 108, "mean_from_the_stack_with_no_layer": 0.228}, "r2SCAN": {"vacuum_step_hafnia_less_silica_eV": -0.818, "slab_gap_eV": 1.206, "highest_filled_state_shares": {"O": 0.94, "Si": 0.0, "Hf": 0.0, "Ga": 0.05, "Tc": 0.01}, "lowest_empty_state_shares": {"O": 0.48, "Si": 0.0, "Hf": 0.01, "Ga": 0.02, "Tc": 0.49}, "threshold_shift_V": -1.004, "largest_force_left_eV_per_angstrom": 0.039, "dopants": {"Ga": {"effective_coordination_number": 4.39, "oxygen_bond_angstrom": 1.901, "share_of_its_oxygens_on_Si": 0.0, "share_of_its_oxygens_on_Hf": 0.54}, "Tc": {"effective_coordination_number": 4.12, "oxygen_bond_angstrom": 1.744, "share_of_its_oxygens_on_Si": 0.11, "share_of_its_oxygens_on_Hf": 0.33}}, "Si_O_Si_bridges": 47, "oxygens_on_one_Si": 2, "O_O_bonds": 0}, "structure_from_the_learned_potentials": {"cell_angstrom": [10.5, 10.5, 30.0], "elements": "O O Si O O O O O O Si Si Si Si O O Si O Si O O O Si Si O O Si O O Si O O O O Si O Si Si O O Si O O O O O O O O Si O O O Si O O O O Si Si Si Si O Si Si O O O O O Si O O Hf O O Hf O Hf Hf O O O Hf Hf O O Hf O Hf O Hf O O O Hf O Hf O O O O O Hf O O O O O O O O O O O O O O O O Hf O O Hf Hf O O O Hf O O Hf Hf O O O Hf O O Hf Hf O Hf Hf Hf O Ga O O O O O O Tc O O O O O O O Tc O Ga O Tc Tc O O O O Ga Ga", "tags": "1100100101001000111011101110101010011110011010010110010101100001001110102121212121212111222222121111122122221112111121111112112222112222122121221111111111111111111111111111", "positions_angstrom": [[0.628, 2.663, 12.217], [4.383, 8.462, 9.65], [0.344, 5.976, 5.961], [9.718, 9.804, 5.15], [5.252, 4.996, 10.212], [4.152, 6.838, 7.648], [7.251, 0.693, 5.034], [9.871, 4.674, 11.016], [0.529, 8.757, 7.268], [6.914, 9.983, 11.083], [0.458, 9.596, 8.64], [3.5, 6.407, 6.221], [5.673, 5.627, 11.653], [6.832, 5.11, 6.511], [0.654, 3.058, 7.693], [5.507, 4.121, 6.38], [6.853, 10.243, 9.502], [9.463, 8.608, 10.933], [7.47, 5.141, 8.846], [6.113, 8.684, 7.654], [1.946, 2.333, 9.943], [6.156, 4.132, 9.177], [8.913, 5.813, 11.62], [4.323, 5.068, 5.764], [0.228, 9.071, 11.854], [1.716, 9.489, 11.32], [4.487, 2.802, 14.636], [5.189, 3.599, 7.888], [0.657, 2.089, 8.976], [5.562, 2.706, 5.508], [7.311, 5.623, 11.726], [8.28, 10.356, 7.237], [7.558, 0.813, 11.648], [6.818, 10.139, 7.92], [4.544, 0.043, 5.118], [2.013, 2.088, 11.571], [4.584, 3.23, 13.09], [2.388, 1.116, 15.25], [9.598, 9.278, 9.466], [5.759, 1.071, 5.671], [3.595, 9.379, 7.268], [5.126, 7.114, 11.804], [6.744, 2.866, 10.036], [9.48, 6.137, 6.891], [3.247, 2.844, 12.248], [8.721, 3.647, 7.241], [3.735, 7.748, 5.259], [1.662, 9.292, 9.697], [0.486, 8.895, 5.634], [9.859, 2.28, 9.954], [9.463, 7.022, 10.738], [1.92, 6.02, 6.439], [4.563, 8.34, 8.072], [8.432, 3.023, 12.162], [1.916, 9.595, 5.19], [4.969, 4.787, 12.839], [0.292, 7.362, 5.065], [4.45, 8.453, 11.256], [7.1, 2.333, 11.542], [8.717, 0.44, 5.766], [3.476, 9.358, 5.64], [0.119, 4.393, 5.482], [10.071, 3.192, 6.477], [9.834, 3.104, 11.361], [9.642, 1.796, 5.764], [0.574, 0.648, 8.264], [2.956, 8.599, 11.858], [2.061, 0.493, 11.79], [5.821, 2.417, 12.477], [8.234, 5.179, 7.378], [7.984, 8.858, 11.53], [5.866, 0.78, 7.267], [6.628, 5.915, 23.439], [6.275, 6.564, 17.448], [4.88, 7.028, 23.148], [4.906, 9.487, 20.794], [6.627, 4.542, 24.911], [1.396, 4.398, 20.896], [1.381, 3.251, 24.539], [6.592, 0.4, 21.284], [3.13, 4.542, 24.91], [6.58, 3.156, 21.147], [8.38, 8.502, 24.535], [6.565, 6.844, 19.635], [1.382, 9.757, 22.953], [3.09, 8.373, 21.132], [8.352, 4.332, 20.845], [4.728, 6.495, 15.154], [3.128, 5.915, 23.437], [3.129, 9.792, 24.911], [10.13, 0.668, 23.435], [10.129, 4.545, 24.912], [3.13, 2.101, 24.966], [6.63, 7.351, 24.964], [10.125, 6.89, 19.514], [1.381, 4.506, 22.956], [9.972, 1.621, 19.683], [10.092, 5.669, 21.332], [2.638, 10.247, 17.742], [5.25, 0.148, 19.013], [3.337, 6.813, 17.5], [8.378, 4.506, 22.956], [8.38, 3.251, 24.539], [9.846, 9.922, 17.0], [10.13, 2.103, 24.963], [3.129, 7.351, 24.962], [4.88, 1.78, 23.149], [10.13, 7.354, 24.963], [8.73, 1.314, 15.102], [8.408, 5.7, 19.359], [4.868, 8.037, 19.369], [8.378, 9.756, 22.951], [3.302, 0.38, 21.02], [10.07, 0.38, 21.34], [2.208, 3.826, 15.242], [9.365, 6.06, 13.209], [8.379, 7.031, 23.148], [8.322, 2.908, 19.393], [7.115, 1.597, 17.363], [4.741, 4.088, 20.774], [6.664, 8.333, 21.101], [10.213, 7.481, 17.568], [6.685, 1.724, 19.678], [6.629, 0.666, 23.439], [2.856, 3.13, 20.461], [3.124, 5.622, 21.329], [10.129, 9.794, 24.905], [1.381, 8.501, 24.535], [4.879, 9.753, 22.954], [1.381, 1.783, 23.148], [8.349, 9.459, 20.833], [1.451, 9.665, 20.79], [4.88, 4.504, 22.954], [6.63, 2.101, 24.965], [6.63, 9.792, 24.91], [4.88, 8.499, 24.538], [10.124, 8.416, 20.854], [8.379, 1.782, 23.148], [3.129, 0.666, 23.44], [3.142, 6.942, 19.671], [1.379, 7.031, 23.147], [3.301, 1.37, 18.93], [10.129, 5.917, 23.44], [4.88, 3.25, 24.537], [4.398, 1.563, 16.964], [3.127, 9.803, 15.98], [5.445, 9.667, 11.669], [8.384, 0.353, 19.384], [1.349, 5.719, 19.38], [1.292, 0.799, 19.522], [4.878, 9.551, 15.868], [4.82, 5.537, 19.419], [8.657, 0.881, 16.703], [8.303, 7.367, 15.611], [7.443, 9.816, 16.795], [10.287, 3.176, 20.883], [8.15, 8.175, 19.063], [6.669, 5.654, 21.293], [4.5, 4.363, 16.809], [1.759, 8.687, 15.73], [3.072, 2.552, 15.941], [9.953, 5.139, 15.842], [8.628, 8.425, 17.24], [1.508, 8.316, 19.176], [8.767, 5.843, 14.913], [4.727, 6.05, 16.76], [2.324, 2.68, 17.576], [7.428, 4.845, 14.936], [4.953, 2.664, 19.302], [9.828, 1.884, 17.547], [5.677, 0.096, 17.097], [1.077, 8.898, 17.384]]}, "structure_after_r2SCAN": {"cell_angstrom": [10.5, 10.5, 30.0], "elements": "O O Si O O O O O O Si Si Si Si O O Si O Si O O O Si Si O O Si O O Si O O O O Si O Si Si O O Si O O O O O O O O Si O O O Si O O O O Si Si Si Si O Si Si O O O O O Si O O Hf O O Hf O Hf Hf O O O Hf Hf O O Hf O Hf O Hf O O O Hf O Hf O O O O O Hf O O O O O O O O O O O O O O O O Hf O O Hf Hf O O O Hf O O Hf Hf O O O Hf O O Hf Hf O Hf Hf Hf O Ga O O O O O O Tc O O O O O O O Tc O Ga O Tc Tc O O O O Ga Ga", "tags": "1100100101001000111011101110101010011110011010010110010101100001001110102121212121212111222222121111122122221112111121111112112222112222122121221111111111111111111111111111", "positions_angstrom": [[0.74, 2.783, 12.167], [4.359, 8.492, 9.638], [0.344, 5.976, 5.961], [9.718, 9.804, 5.15], [5.167, 5.156, 10.071], [4.152, 6.838, 7.648], [7.251, 0.693, 5.034], [9.852, 4.798, 11.137], [0.529, 8.757, 7.268], [6.845, 10.112, 11.096], [0.458, 9.596, 8.64], [3.5, 6.407, 6.221], [5.537, 5.693, 11.558], [6.832, 5.11, 6.511], [0.654, 3.058, 7.693], [5.507, 4.121, 6.38], [6.866, 10.3, 9.502], [9.367, 8.616, 10.906], [7.475, 5.148, 8.843], [6.113, 8.684, 7.654], [1.99, 2.263, 9.898], [6.121, 4.196, 9.174], [8.736, 5.851, 11.628], [4.323, 5.068, 5.764], [0.196, 8.888, 11.811], [1.657, 9.418, 11.314], [4.16, 3.154, 14.6], [5.189, 3.599, 7.888], [0.671, 2.091, 8.97], [5.562, 2.706, 5.508], [7.162, 5.468, 11.718], [8.28, 10.356, 7.237], [7.335, 0.961, 11.728], [6.818, 10.139, 7.92], [4.544, 0.043, 5.118], [2.037, 2.03, 11.522], [4.478, 3.384, 13.056], [1.86, 1.711, 14.994], [9.587, 9.294, 9.455], [5.759, 1.071, 5.671], [3.595, 9.379, 7.268], [5.238, 7.242, 11.757], [6.651, 3.003, 10.161], [9.48, 6.137, 6.891], [3.394, 2.623, 12.111], [8.721, 3.647, 7.241], [3.735, 7.748, 5.259], [1.649, 9.259, 9.688], [0.486, 8.895, 5.634], [9.904, 2.391, 9.96], [9.109, 7.054, 10.649], [1.92, 6.02, 6.439], [4.563, 8.34, 8.072], [8.522, 3.032, 12.19], [1.916, 9.595, 5.19], [4.604, 4.945, 12.633], [0.292, 7.362, 5.065], [4.433, 8.521, 11.241], [7.076, 2.519, 11.668], [8.717, 0.44, 5.766], [3.476, 9.358, 5.64], [0.119, 4.393, 5.482], [10.071, 3.192, 6.477], [9.897, 3.203, 11.377], [9.642, 1.796, 5.764], [0.574, 0.648, 8.264], [2.937, 8.586, 11.849], [1.877, 0.445, 11.784], [5.952, 2.817, 12.754], [8.234, 5.179, 7.378], [7.975, 9.064, 11.58], [5.866, 0.78, 7.267], [6.023, 6.505, 23.199], [5.703, 7.205, 17.208], [4.274, 7.618, 22.908], [4.301, 10.078, 20.563], [6.022, 5.132, 24.672], [0.798, 5.002, 20.658], [0.775, 3.841, 24.3], [6.002, 0.995, 21.04], [2.525, 5.132, 24.67], [5.979, 3.753, 20.909], [7.774, 9.092, 24.295], [5.963, 7.448, 19.408], [0.776, 10.347, 22.713], [2.481, 8.968, 20.894], [7.746, 4.925, 20.602], [4.172, 7.087, 14.911], [2.523, 6.505, 23.197], [2.523, 10.382, 24.671], [9.524, 1.258, 23.195], [9.524, 5.135, 24.672], [2.524, 2.691, 24.726], [6.024, 7.941, 24.724], [9.524, 7.484, 19.297], [0.775, 5.096, 22.716], [9.366, 2.223, 19.448], [9.489, 6.274, 21.086], [2.021, 10.826, 17.498], [4.655, 0.728, 18.787], [2.766, 7.423, 17.25], [7.772, 5.096, 22.717], [7.774, 3.841, 24.299], [9.24, 10.5, 16.769], [9.524, 2.693, 24.724], [2.523, 7.941, 24.722], [4.274, 2.37, 22.909], [9.524, 7.944, 24.723], [8.13, 1.812, 14.916], [7.803, 6.293, 19.122], [4.265, 8.636, 19.139], [7.772, 10.346, 22.711], [2.691, 0.973, 20.769], [9.45, 0.985, 21.094], [1.908, 4.423, 14.876], [9.075, 6.301, 13.209], [7.773, 7.621, 22.908], [7.706, 3.497, 19.157], [6.5, 2.159, 17.112], [4.143, 4.696, 20.536], [6.062, 8.93, 20.868], [9.624, 8.063, 17.332], [6.069, 2.32, 19.44], [6.023, 1.256, 23.199], [2.235, 3.726, 20.214], [2.527, 6.217, 21.084], [9.523, 10.384, 24.665], [0.775, 9.092, 24.296], [4.273, 10.343, 22.714], [0.775, 2.373, 22.908], [7.744, 10.065, 20.588], [0.843, 10.263, 20.551], [4.275, 5.094, 22.714], [6.025, 2.691, 24.725], [6.024, 10.382, 24.67], [4.274, 9.089, 24.298], [9.521, 9.018, 20.624], [7.774, 2.372, 22.908], [2.523, 1.256, 23.2], [2.541, 7.539, 19.43], [0.773, 7.621, 22.907], [2.686, 1.968, 18.692], [9.523, 6.507, 23.2], [4.275, 3.84, 24.297], [3.805, 2.122, 16.83], [2.513, 10.411, 15.726], [5.361, 9.781, 11.637], [7.792, 0.947, 19.108], [0.752, 6.324, 19.142], [0.675, 1.395, 19.272], [4.265, 10.178, 15.583], [4.227, 6.134, 19.164], [8.065, 1.448, 16.53], [7.787, 7.858, 15.363], [6.827, 10.358, 16.595], [9.685, 3.788, 20.622], [7.566, 8.768, 18.843], [6.05, 6.244, 21.047], [3.979, 4.968, 16.591], [1.151, 9.279, 15.468], [2.574, 3.122, 15.714], [9.27, 5.571, 15.952], [8.029, 8.985, 17.011], [0.903, 8.91, 18.947], [8.256, 6.271, 14.838], [4.163, 6.657, 16.52], [1.749, 3.304, 17.298], [6.882, 5.33, 14.741], [4.335, 3.257, 19.098], [9.219, 2.512, 17.304], [5.066, 0.651, 16.863], [0.507, 9.456, 17.142]]}, "run_times": ["melt and quench of 2 cells with the learned potential PET-MAD, 64 runs (172 atoms): 3,094 to 6,171 s each on 4 vCPUs (AMD EPYC, Intel Xeon).", "r²SCAN relaxation, 128 runs (172 atoms): 133 to 1,219 s each on 16 vCPUs (AMD EPYC, Intel Xeon).", "HSE06 single point, 4 runs (172 atoms): 680 to 1,584 s each on 16 vCPUs (AMD EPYC, Intel Xeon)."]}